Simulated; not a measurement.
{"formula": "GeO2N", "space_group": "P2/m", "property": "spin–orbit splittings at the band edges", "method": {"name": "r²SCAN with spin–orbit coupling", "program": "dft", "known_error": "In our tests on 11 semiconductors with no atom heavier than tellurium, r²SCAN's split-off energies were typically 5% under the measured ones (in Carrier and Wei, arXiv:cond-mat/0403409), while its gaps are usually too narrow, and its spin splittings have had only one test against measurement (Sakano et al., arXiv:1205.3005)."}, "notes": ["The bands, and so the gap, were made self-consistent with spin–orbit coupling, with no atom moved.", "The crystal has an inversion, which with time reversal keeps every level twofold, so no band's spins are split.", "Coordinates of k are in the reciprocal axes of the conventional cell.", "The remaining notes are on the crystal's structure and ground state.", "The gap in r²SCAN+rVV10 is typically 20 to 30% too narrow, by our tests."], "structure": {"cell": {"a": 3.751, "b": 3.029, "c": 9.161, "beta": 98.62}, "sites": [["Ge", "2m", 0.2032, 0, 0.3742], ["O", "2m", 0.2785, 0, 0.5777], ["O", "2n", 0.1691, 0.5, 0.2759], ["N", "2m", 0.4247, 0, 0.9441]], "relaxed_in": "r²SCAN+rVV10", "starting_structure": "a calculated one from the Alexandria database"}, "values": {"r²SCAN_gap_without_the_coupling_eV": 3.96, "r²SCAN_gap_with_the_coupling_eV": 3.96, "valence_top_at": "zone-boundary point k = (0, 0, 0.5)", "conduction_bottom_at": "zone-boundary point k = (0, 0, 0.5)", "valence_spin_splitting_meV": 0, "valence_spin_splitting_coefficient_α_eV_Å": 0, "conduction_spin_splitting_meV": 0, "conduction_spin_splitting_coefficient_α_eV_Å": 0}, "ground_state": {"method": "r²SCAN+rVV10", "program": "dft", "energy_above_hull_meV_per_atom": 150, "magnetic_order": "none"}, "notes_on_the_results": {"notes": ["Without the coupling, neither edge is a threefold level that lies clear of the other bands, so no split-off energy is given.", "The remaining notes are on the crystal's structure and ground state.", "The crystal's relaxation began in space group P-1 with 8 atoms in the primitive cell, and ended within 0.03 Å of the higher symmetry of space group P2/m."]}, "run_times": {"this_property": ["r²SCAN single point, 2 runs (8 atoms): 5 s (80 k-points) and 15 s (360 k-points) on 4 vCPUs (Intel Xeon).", "r²SCAN single point with band energies (8 atoms, 80 k-points, bands at 296 k-points): 4 s on 16 vCPUs (AMD EPYC).", "r²SCAN single point with band energies, 2 runs (8 atoms, 80 k-points): 6 s (bands at 42 k-points) and 6 s (bands at 34 k-points) on 4 vCPUs (Intel Xeon).", "r²SCAN+SOC single point with band energies (8 atoms, 80 k-points, with a search for the band edges over many further k-points): 7 s on 16 vCPUs (Intel Xeon).", "Together these used 5.1 vCPU-minutes."]}}